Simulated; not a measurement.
{"formula": "La5Ir2Au", "space_group": "I4/mcm", "property": "relaxed structure and formation energy", "method": {"name": "r²SCAN", "program": "dft", "known_error": "On alloys and other crystals with few anions or none in our tests, it missed measured formation enthalpies by 0.05 eV per atom and volumes by 1.5% on average. Its competing phases and elements may have used any of our builds. Put on one zero, their energies agreed within 0.13 meV per atom in nine of ten, but about one magnetic run in fifty ended in another state."}, "notes": ["A learned potential took the relaxation's first steps, and DFT finished it. No distortion of lower symmetry was looked for, except any that an order of spins or orbitals brings, so the crystal may be unstable against one.", "The values with spin–orbit coupling rest on a further run, with no atom moved and the spins started along c. All the others leave it out.", "The hull is built from a list of measured and predicted phases of these elements, in the same method. Most of those were relaxed by a learned potential and then loosely by DFT, which in a few left the potential's cell as it was.", "In our tests the cohesive energies of 22 transition metals missed by 0.4 eV per atom on average, and a compound carries its elements' errors in proportion.", "The states at the Fermi level are averaged over about 0.1 eV.", "A label such as La1 counts that element's sites, in the structure's order.", "The formation energy is relative to double hcp La, fcc Ir and fcc Au.", "Our list of phases has no other structure of this formula, so none was compared."], "caution": "Some of these results are doubtful; see the notes after them.", "values": {"formation_energy_eV_per_atom": -0.726, "energy_above_hull_meV_per_atom": 19, "cohesive_energy_eV_per_atom": 5.39, "band_gap_eV": 0.0, "states_at_fermi_level_per_eV_per_atom": 1.13, "unenhanced_sommerfeld_coefficient_mJ_per_K2_per_mol_of_atoms": 2.67, "density_g_per_cm3": 9.42, "volume_Å3_per_atom": 28.12, "magnetic_order": "ferromagnetic", "kind_of_order_is_decided_in_this_method": false, "net_moment_μB_per_formula_unit": 0.79, "formation_energy_with_spin_orbit_eV_per_atom": -0.724, "band_gap_with_spin_orbit_eV": 0.0, "states_at_fermi_level_with_spin_orbit_per_eV_per_atom": 1.14, "dimensions_of_bonding": 3, "is_polar": false, "nearest_neighbours_Å": {"La–Ir": 2.94, "La–Au": 3.4}, "neighbours": {"La1": "4 Ir at 3.11 Å, 2 Au at 3.51 Å and 8 La at 3.54 Å", "La2": "3 Ir (1 at 2.94 and 2 at 3.06 Å), 2 Au at 3.40 Å and 5 La at 3.54 to 3.79 Å", "Ir": "8 La (2 at 2.94, 4 at 3.06 and 2 at 3.11 Å) and 1 Ir at 3.09 Å", "Au": "10 La (8 at 3.40 and 2 at 3.51 Å)"}, "lowest_mixture_of_other_formulas": [{"formula": "La2Ir", "space_group": "Pnma", "share_of_atoms": 0.375, "formation_energy_eV_per_atom": -0.685, "structure_is_from": "Alexandria"}, {"formula": "La5IrAu2", "space_group": "Pnma", "share_of_atoms": 0.333, "formation_energy_eV_per_atom": -0.747, "structure_is_by_analogy": true}, {"formula": "La4Ir2Au", "space_group": "Pnma", "share_of_atoms": 0.292, "formation_energy_eV_per_atom": -0.819, "structure_is_by_analogy": true}], "energy_above_that_mixture_meV_per_atom": 19}, "structure": {"cell": {"a": 8.005, "c": 14.042}, "sites": [["La", "4c", 0, 0, 0], ["La", "16l", 0.1643, 0.6643, 0.1342], ["Ir", "8h", 0.3637, 0.8637, 0], ["Au", "4a", 0, 0, 0.25]], "relaxed_in": "r²SCAN", "before_relaxation": {"source": "a calculated one from the Alexandria database", "space_group": "I4/mcm", "cell": {"a": 8.033, "c": 14.024}, "sites": [["La", "4c", 0, 0, 0], ["La", "16l", 0.1638, 0.6638, 0.1344], ["Ir", "8h", 0.3628, 0.8628, 0], ["Au", "4a", 0, 0, 0.25]]}}, "notes_on_the_results": {"notes": ["The relaxed crystal is itself among the listed phases, one from Alexandria.", "The magnetic order is undecided, since a rougher run with opposed spins, which are slight within the atomic spheres, ended near or below parallel spins and wasn't followed up. DFT often gives a metal weak moments that the real one lacks, so this one's may not be real."]}, "run_times": {"relaxation_and_ground_state": ["The learned potential PET-MAD, first guess at the structure, which DFT may not use (16 atoms): 12 s on 4 vCPUs (AMD EPYC).", "r²SCAN single point, 7 runs (16 atoms): from 15 s (75 k-points, light settings) to 45 s (75 k-points, spin-polarised, light settings) on 4 vCPUs (AMD EPYC), summing to 3.9 min.", "r²SCAN single point, 4 runs (16 atoms, spin-polarised): from 31 s to 54 s (both of those: 75 k-points, light settings) on 16 vCPUs (AMD EPYC), summing to 2.8 min.", "r²SCAN relaxation (16 atoms, 5×5×5 k-mesh, spin-polarised, 6 steps): 59 s on 16 vCPUs (AMD EPYC).", "r²SCAN single point with band energies (16 atoms, 200 k-points, bands at 59 k-points, spin-polarised): 50 s on 16 vCPUs (AMD EPYC).", "r²SCAN single point with density of states (16 atoms, 75 k-points, 600-point k-mesh for the density of states, spin-polarised): 45 s on 16 vCPUs (AMD EPYC).", "r²SCAN+SOC single point with density of states (16 atoms, 75 k-points, 600-point k-mesh for the density of states): 3.6 min on 16 vCPUs (AMD EPYC).", "Together these used 2.6 vCPU-hours."]}}